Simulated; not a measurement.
{"material": "amorphous SiO₂/largely crystalline HfO₂ with an oxide layer of Sn, at 3.6×10¹⁴ cations/cm²", "family": "thinner and thicker dipole layers between amorphous silica and largely crystalline hafnia", "design": {"dopant": "Sn", "codopant": null, "share": 50, "cations": 4}, "added_cations_1e14_per_cm2": {"Sn": 3.63}, "method": "Learned potentials made this structure. NEP89 quenched the two films, and PET-MAD relaxed them, and then, with every mass set to 25 u, melted the middle of the stack at 5000 K, held it at 3200 K for 4.5 ps, cooled it to 1400 K in 9 ps and then to 100 K, and relaxed it. r²SCAN at 500 eV (PAW, Γ point, dipole correction) then relaxed it for up to 12 steps, towards 0.12 eV/Å. Atoms tagged 0 stayed where the potentials put them, and those tagged 2 moved as one body. The undoped stacks' and crystalline oxides' values were calculated beforehand in the DFT code, with the same PAW files. A threshold shift is the vacuum step of a blank, which is the same stack with a layer of HfO₂, less this stack's. The blank's layer has as many cations as this one. What HSE06 adds to the blank is taken from a blank with eight. No cell was tested for whether bonds still join the silica to the hafnia.", "check_against_measurements": "At this dose the method failed its check. With La, Al and Y, mean shifts from the blank were 0.165 V off, where predicting no shift gives 0.166, though the three came out in the measured order. From the stack with no layer, which wasn't the check's zero, they were 0.05 V off. The measured values were interpolated or scaled from other doses, and the other elements and quantities are unchecked at this one. No measured shift was compared for Sn.", "limits": "There is no silicon channel, gate metal or fixed charge, and the layer was put at the interface by hand. The potentials have no explicit long-range electrostatics. PET-MAD's energies favour large dipoles more than r²SCAN's do, so it probably exaggerates differences between layers. The slab's free faces can set its gap. The melt's height is fixed by an assumed volume for each oxide, which the added thickness mostly repeats.", "note": "This is one small glass. Its step scatters from glass to glass by 0.6 to 1.2 V, depending on the layer, so only the mean of many is a prediction. A state's shares are as the DFT code divides it among the atoms, and another division would give other shares.", "zero_of_the_shifts": "The blank only adds HfO₂ to HfO₂, which should shift nothing, yet its vacuum step lies 0.21 ± 0.05 V from that of the stack with no layer, for an unknown cause. So the zero of these shifts is unsure by about that much, and those from the blank were mostly more negative than the measured ones. This layer's mean shift is negative from the blank and positive from the stack with no layer, so the calculation doesn't show which way it moves a threshold.", "threshold_shift_of_all_cells_V": {"mean": -0.082, "standard_error": 0.066, "cells": 118, "mean_from_the_stack_with_no_layer": 0.111}, "r2SCAN": {"vacuum_step_hafnia_less_silica_eV": -1.504, "slab_gap_eV": 3.343, "highest_filled_state_shares": {"O": 0.95, "Si": 0.0, "Hf": 0.04, "Sn": 0.0}, "lowest_empty_state_shares": {"O": 0.58, "Si": 0.02, "Hf": 0.07, "Sn": 0.34}, "threshold_shift_V": 0.09, "largest_force_left_eV_per_angstrom": 0.048, "dopants": {"Sn": {"effective_coordination_number": 4.7, "oxygen_bond_angstrom": 2.008, "share_of_its_oxygens_on_Si": 0.42, "share_of_its_oxygens_on_Hf": 0.68}}, "Si_O_Si_bridges": 42, "oxygens_on_one_Si": 12, "O_O_bonds": 0}, "structure_from_the_learned_potentials": {"cell_angstrom": [10.5, 10.5, 28.0], "elements": "O O O O O Si Si Si Si O Si Si O O O O O O O O Si Si O O Si Si O O O O Si O O Si Si O O Si O O Si Si Si Si O Si O O O O O O Si Si O O O Si O O O O O Si O O O O O Si O O Hf O Hf Hf Hf Hf O O O O O O O O O O O Hf O O O O O O O O O O O O O O Hf Hf Hf O O O O O Hf Hf Hf O O O O O Hf Hf Hf Hf Hf Hf O Hf O Hf Hf O O O O O Hf Hf O O Hf O O O O Sn O Sn O O O Sn O O O Sn", "tags": "011010011110010011100101011000111100001111111011100001110000000000111001221111211121211221222121121212211212212121211212122122221122111121222112111111111111", "positions_angstrom": [[1.5, 6.109, 8.676], [8.272, 1.224, 12.126], [2.69, 8.271, 14.393], [9.453, 1.032, 5.349], [0.028, 6.018, 11.957], [4.208, 8.184, 6.354], [9.647, 2.476, 6.144], [2.609, 1.611, 14.023], [9.974, 7.527, 11.703], [4.043, 9.139, 10.86], [8.241, 4.541, 9.491], [3.072, 6.487, 8.542], [7.533, 4.379, 8.045], [2.28, 3.14, 14.418], [8.498, 3.562, 5.73], [2.8, 2.696, 7.668], [2.161, 1.58, 9.907], [2.712, 1.61, 12.401], [8.357, 7.422, 11.894], [9.347, 2.106, 7.707], [7.524, 4.675, 6.459], [9.183, 1.838, 10.951], [7.769, 8.031, 7.787], [2.177, 3.919, 11.271], [6.704, 9.218, 7.817], [10.5, 6.617, 8.96], [7.198, 5.289, 12.954], [3.265, 4.152, 5.584], [8.193, 6.123, 6.074], [9.105, 8.671, 5.547], [1.781, 2.338, 11.278], [3.676, 5.157, 15.641], [9.257, 0.65, 9.841], [5.524, 1.789, 15.083], [9.963, 10.041, 5.86], [0.976, 9.902, 5.341], [5.645, 8.907, 6.632], [2.952, 1.328, 8.532], [5.886, 0.464, 11.238], [1.369, 0.65, 14.369], [7.142, 6.333, 11.722], [4.251, 7.533, 11.205], [6.885, 0.503, 12.564], [2.227, 4.524, 15.233], [9.66, 5.279, 9.267], [2.338, 2.895, 6.111], [0.189, 8.625, 12.641], [3.795, 6.635, 9.952], [7.27, 5.506, 10.344], [3.351, 7.867, 7.707], [0.69, 3.065, 5.979], [9.98, 10.101, 7.482], [4.397, 5.188, 6.222], [5.035, 10.212, 10.057], [5.965, 9.171, 9.247], [5.772, 7.218, 11.666], [5.934, 4.643, 6.019], [2.359, 10.478, 5.956], [3.961, 5.355, 7.79], [3.424, 9.337, 5.534], [2.252, 0.192, 7.588], [2.692, 1.472, 5.361], [4.458, 0.77, 8.796], [8.807, 7.499, 6.68], [10.143, 7.243, 7.544], [4.354, 6.725, 5.607], [10.339, 7.752, 10.113], [0.176, 2.17, 11.514], [8.493, 3.154, 10.293], [9.003, 0.622, 8.264], [7.481, 0.161, 7.834], [3.277, 6.888, 12.345], [3.68, 5.105, 22.23], [4.83, 3.354, 22.655], [7.937, 8.681, 18.644], [2.334, 1.599, 18.469], [10.258, 10.4, 17.214], [7.017, 8.364, 14.875], [10.079, 3.364, 22.659], [8.86, 1.406, 16.678], [3.888, 5.344, 18.294], [1.502, 5.549, 14.225], [2.387, 3.362, 22.606], [9.735, 8.294, 17.909], [5.15, 5.106, 20.841], [6.351, 3.358, 18.803], [8.434, 6.74, 15.267], [5.149, 8.607, 20.839], [10.076, 10.363, 22.654], [5.18, 9.834, 17.234], [7.634, 10.362, 22.605], [7.676, 8.611, 20.647], [5.15, 1.609, 20.836], [6.645, 5.171, 16.929], [2.385, 10.359, 22.602], [5.133, 9.098, 15.329], [1.317, 4.273, 16.552], [2.429, 1.614, 20.647], [7.138, 8.925, 16.821], [2.427, 8.613, 20.642], [1.296, 3.39, 19.026], [4.827, 10.358, 22.652], [4.824, 6.856, 22.654], [3.684, 2.623, 17.51], [3.937, 7.32, 15.492], [1.015, 10.364, 21.129], [9.989, 3.232, 16.854], [7.678, 5.11, 20.65], [10.075, 6.86, 22.655], [3.994, 1.275, 14.81], [7.633, 6.864, 22.605], [5.741, 3.389, 15.377], [6.268, 3.358, 21.13], [7.614, 1.533, 18.301], [1.018, 3.364, 21.131], [4.02, 8.052, 17.394], [7.048, 6.874, 18.998], [7.679, 1.613, 20.648], [6.389, 10.285, 18.905], [7.637, 3.361, 22.606], [7.296, 5.011, 14.908], [3.677, 8.607, 22.228], [8.928, 8.611, 22.233], [7.817, 5.024, 18.552], [6.264, 6.858, 21.13], [8.931, 5.11, 22.234], [2.383, 6.863, 22.598], [3.683, 1.608, 22.23], [1.338, 6.96, 19.113], [1.986, 5.223, 18.39], [6.266, 10.359, 21.129], [10.399, 8.613, 20.843], [6.021, 1.108, 16.519], [8.86, 3.174, 18.526], [1.092, 10.318, 18.967], [5.831, 6.736, 14.807], [8.931, 1.613, 22.234], [2.228, 8.648, 18.25], [10.401, 1.616, 20.843], [2.428, 5.108, 20.645], [1.013, 6.862, 21.126], [1.5, 9.483, 16.599], [0.851, 1.64, 17.081], [10.399, 5.112, 20.841], [6.311, 1.5, 13.719], [1.861, 5.542, 12.294], [8.907, 0.03, 18.772], [4.963, 4.077, 17.237], [3.568, 10.413, 18.278], [9.59, 5.408, 17.581], [1.625, 6.862, 16.706], [10.113, 7.025, 16.404], [9.835, 8.989, 15.429], [8.864, 3.895, 15.368], [7.133, 9.591, 13.316], [1.026, 9.232, 14.371]]}, "structure_after_r2SCAN": {"cell_angstrom": [10.5, 10.5, 28.0], "elements": "O O O O O Si Si Si Si O Si Si O O O O O O O O Si Si O O Si Si O O O O Si O O Si Si O O Si O O Si Si Si Si O Si O O O O O O Si Si O O O Si O O O O O Si O O O O O Si O O Hf O Hf Hf Hf Hf O O O O O O O O O O O Hf O O O O O O O O O O O O O O Hf Hf Hf O O O O O Hf Hf Hf O O O O O Hf Hf Hf Hf Hf Hf O Hf O Hf Hf O O O O O Hf Hf O O Hf O O O O Sn O Sn O O O Sn O O O Sn", "tags": "011010011110010011100101011000111100001111111011100001110000000000111001221111211121211221222121121212211212212121211212122122221122111121222112111111111111", "positions_angstrom": [[1.5, 6.109, 8.676], [8.152, 1.357, 12.151], [2.207, 8.466, 14.291], [9.453, 1.032, 5.349], [0.008, 6.192, 11.855], [4.208, 8.184, 6.354], [9.647, 2.476, 6.144], [2.311, 1.752, 13.995], [9.879, 7.672, 11.604], [3.986, 9.2, 10.822], [8.208, 4.592, 9.492], [3.072, 6.487, 8.542], [7.533, 4.379, 8.045], [1.991, 3.276, 14.414], [8.498, 3.562, 5.73], [2.8, 2.696, 7.668], [2.153, 1.631, 9.897], [2.581, 1.759, 12.402], [8.277, 7.482, 11.777], [9.347, 2.106, 7.707], [7.524, 4.675, 6.459], [9.096, 1.892, 10.949], [7.769, 8.031, 7.787], [2.081, 4.028, 11.201], [6.704, 9.218, 7.817], [10.504, 6.648, 8.966], [7.012, 5.406, 12.896], [3.265, 4.152, 5.584], [8.193, 6.123, 6.074], [9.105, 8.671, 5.547], [1.7, 2.438, 11.221], [3.282, 5.348, 15.625], [9.175, 0.683, 9.857], [5.199, 1.992, 14.993], [9.963, 10.041, 5.86], [0.976, 9.902, 5.341], [5.645, 8.907, 6.632], [2.952, 1.328, 8.532], [5.804, 0.584, 11.183], [1.032, 0.834, 14.265], [7.06, 6.414, 11.642], [4.189, 7.611, 11.203], [6.726, 0.673, 12.543], [1.852, 4.676, 15.175], [9.628, 5.337, 9.304], [2.338, 2.895, 6.111], [-0.081, 8.848, 12.552], [3.674, 6.654, 10.011], [7.188, 5.549, 10.291], [3.351, 7.867, 7.707], [0.69, 3.065, 5.979], [9.98, 10.101, 7.482], [4.397, 5.188, 6.222], [5.016, 10.24, 10.033], [5.96, 9.187, 9.25], [5.724, 7.332, 11.571], [5.934, 4.643, 6.019], [2.359, 10.478, 5.956], [3.961, 5.355, 7.79], [3.424, 9.337, 5.534], [2.252, 0.192, 7.588], [2.692, 1.472, 5.361], [4.458, 0.77, 8.796], [8.807, 7.499, 6.68], [10.143, 7.243, 7.544], [4.354, 6.725, 5.607], [10.312, 7.866, 10.03], [0.1, 2.24, 11.457], [8.42, 3.205, 10.287], [9.003, 0.622, 8.264], [7.481, 0.161, 7.834], [3.277, 6.986, 12.424], [3.015, 5.364, 22.122], [4.165, 3.614, 22.547], [7.329, 8.935, 18.557], [1.777, 1.828, 18.37], [9.671, 10.638, 17.134], [6.621, 8.546, 14.804], [9.415, 3.623, 22.551], [8.344, 1.673, 16.628], [3.282, 5.562, 18.228], [1.295, 5.714, 14.092], [1.723, 3.621, 22.498], [9.134, 8.554, 17.819], [4.486, 5.365, 20.733], [5.747, 3.615, 18.721], [7.962, 6.928, 15.249], [4.484, 8.866, 20.731], [9.412, 10.622, 22.546], [4.618, 10.086, 17.05], [6.97, 10.621, 22.496], [7.012, 8.87, 20.539], [4.486, 1.868, 20.728], [6.109, 5.398, 16.847], [1.72, 10.618, 22.494], [4.698, 9.285, 15.146], [0.841, 4.497, 16.426], [1.764, 1.873, 20.538], [6.57, 9.15, 16.732], [1.762, 8.872, 20.534], [0.634, 3.633, 18.875], [4.162, 10.617, 22.543], [4.16, 7.115, 22.546], [3.158, 2.846, 17.451], [3.534, 7.53, 15.28], [0.35, 10.623, 21.02], [9.512, 3.465, 16.873], [7.013, 5.369, 20.541], [9.411, 7.119, 22.547], [3.685, 1.392, 14.801], [6.968, 7.123, 22.497], [5.312, 3.596, 15.258], [5.604, 3.617, 21.021], [7.037, 1.785, 18.216], [0.354, 3.623, 21.023], [3.471, 8.301, 17.183], [6.454, 7.125, 18.887], [7.015, 1.872, 20.54], [5.762, 10.51, 18.79], [6.972, 3.62, 22.498], [6.842, 5.176, 14.838], [3.013, 8.866, 22.119], [8.263, 8.87, 22.124], [7.266, 5.283, 18.468], [5.6, 7.117, 21.022], [8.266, 5.369, 22.125], [1.719, 7.122, 22.49], [3.018, 1.867, 22.122], [0.745, 7.232, 19.016], [1.383, 5.483, 18.293], [5.601, 10.618, 21.021], [9.735, 8.872, 20.734], [5.628, 1.344, 16.46], [8.258, 3.424, 18.473], [0.51, 10.549, 18.85], [5.44, 6.916, 14.646], [8.267, 1.872, 22.126], [1.694, 8.876, 18.124], [9.736, 1.876, 20.735], [1.764, 5.367, 20.536], [0.349, 7.121, 21.018], [0.919, 9.694, 16.49], [0.334, 1.843, 16.964], [9.734, 5.371, 20.732], [6.052, 1.655, 13.672], [1.816, 5.672, 12.21], [8.307, 0.275, 18.694], [4.416, 4.327, 17.168], [2.991, 10.641, 18.12], [9.103, 5.655, 17.591], [1.063, 7.08, 16.636], [9.588, 7.257, 16.382], [9.277, 9.232, 15.317], [8.418, 4.137, 15.377], [6.907, 9.746, 13.266], [0.553, 9.447, 14.347]]}, "run_times": ["melt and quench of 2 cells with the learned potential PET-MAD, 64 runs (156 atoms): 2,024 to 5,084 s each on 4 vCPUs (AMD EPYC, Intel Xeon).", "r²SCAN relaxation, 128 runs (156 atoms): 91 to 918 s each on 16 vCPUs (AMD EPYC, Intel Xeon).", "HSE06 single point, 4 runs (156 atoms): 401 to 711 s each on 16 vCPUs (AMD EPYC, Intel Xeon)."]}